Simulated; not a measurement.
{"formula": "In2BiAs", "space_group": "I-42d", "property": "Bader charges", "method": {"name": "r²SCAN+rVV10, with Bader's analysis of the density", "program": "our DFT code", "known_error": "In our tests on over 100 crystals, our DFT code's and VASP's mean charges of an element differed by 0.01 e in the median, and by about 0.3 e at most, in perchlorates, where our DFT code's match a calculation with all the electrons."}, "notes": ["A Bader charge is not an oxidation state: in a salt it's usually smaller, and in an alloy it also counts how the atoms share the space.", "Our own script averages the atoms' charges, and gives any maximum of the density on a bond between two like atoms of a non-metal or metalloid to those atoms.", "Electrons between the atoms, as in an electride, count as an atom's unless the density has a maximum there.", "The values leave out spin–orbit coupling."], "caution": "The crystal's structure or ground state is in some doubt; see the notes after the results.", "structure": {"cell": {"a": 6.406, "c": 12.705}, "sites": [["In", "8d", 0.2818, 0.25, 0.125], ["Bi", "4a", 0, 0, 0], ["As", "4b", 0, 0, 0.5]], "relaxed_in": "r²SCAN+rVV10", "starting_structure": "a calculated one from the Alexandria database"}, "values": {"mean_charges_e": {"In": 0.63, "Bi": -0.45, "As": -0.81}, "mean_basin_volumes_Å3": {"In": 26.7, "Bi": 43.2, "As": 33.8}}, "ground_state": {"method": "r²SCAN+rVV10", "program": "our DFT code", "energy_above_hull_meV_per_atom": 20, "magnetic_order": "none"}, "notes_on_the_results": {"notes": ["The remaining notes are on the crystal's structure and ground state.", "The ground state's bands, in r²SCAN+rVV10, touch or overlap only slightly, and that functional can close a real gap."]}, "run_times": {"this_property": ["Our DFT code, r²SCAN+rVV10 single point with Bader charges (8 atoms, 392 k-points): 37 s on 4 vCPUs (AMD EPYC)."]}}